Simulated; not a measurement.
{"formula": "Sr2Pd6As5", "space_group": "I4/mmm", "property": "electric field gradients and quadrupole couplings", "method": {"name": "r²SCAN", "program": "dft", "known_error": "In our tests on 74 crystals, 83 quadrupole couplings of various elements lay typically 10% from the measured ones, and within 25% four times in five, though small ones can be far off."}, "notes": ["The gradients are for atoms at rest. Vzz is the tensor's principal value of largest size. A coupling is the size of eQVzz/h, for the isotope's tabulated quadrupole moment Q (Stone, IAEA, INDC(NDS)-0833, 2021). A site's number counts its element's sites in the structure's order."], "caution": "Some of these results are doubtful; see the notes after them.", "structure": {"cell": {"a": 4.345, "c": 26.367}, "sites": [["Sr", "4e", 0, 0, 0.1524], ["Pd", "4d", 0, 0.5, 0.25], ["Pd", "8g", 0, 0.5, 0.0539], ["As", "2a", 0, 0, 0], ["As", "4e", 0, 0, 0.3008], ["As", "4e", 0, 0, 0.3971]], "relaxed_in": "r²SCAN", "starting_structure": "a calculated one, made by putting other elements into a structure from the Materials Project or the Crystallography Open Database and relaxing it with the learned potential PET-OMat"}, "values": {"sites": {"Sr": {"Vzz_1e21_V_per_m2": -1.05, "asymmetry": 0.0, "isotope": "87Sr", "quadrupole_coupling_size_MHz": 7.71, "highest_NQR_line_MHz": 1.29}, "Pd1": {"Vzz_1e21_V_per_m2": null}, "Pd2": {"Vzz_1e21_V_per_m2": null}, "As1": {"Vzz_1e21_V_per_m2": 5.53, "asymmetry": 0.0, "Vzz_axis": "along c", "isotope": "75As", "quadrupole_coupling_size_MHz": 41.6, "highest_NQR_line_MHz": 20.8}, "As2": {"Vzz_1e21_V_per_m2": 15.8, "asymmetry": 0.0, "Vzz_axis": "along c (towards a neighbouring As)", "isotope": "75As", "quadrupole_coupling_size_MHz": 119, "highest_NQR_line_MHz": 59.3}, "As3": {"Vzz_1e21_V_per_m2": 13.1, "asymmetry": 0.0, "Vzz_axis": "along c (towards a neighbouring As)", "isotope": "75As", "quadrupole_coupling_size_MHz": 98.6, "highest_NQR_line_MHz": 49.3}}}, "ground_state": {"method": "r²SCAN", "program": "dft", "energy_above_hull_meV_per_atom": 33, "magnetic_order": "none"}, "notes_on_the_results": {"notes": ["In 10²¹ V/m², Vzz comes out as +2.3 (asymmetry 0.00) at Pd1 and −3.54 (asymmetry 0.91) at Pd2. That isn't given as a value, since it's what is left of large parts that cancel, on which our codes have disagreed.", "At As1, a coarser mesh of k-points changes the gradient by 6%.", "By Löwdin's projections, As1's p orbital along the axis of Vzz holds 1.12 electrons, and the two across it 1.21 each on average; As2's p orbital along the axis of Vzz holds 1.01 electrons, and the two across it 1.29 each on average; As3's p orbital along the axis of Vzz holds 1.03 electrons, and the two across it 1.28 each on average. These counts move charge from anions to cations, so they compare only between sites with like neighbours, and to about 0.03 electron. In our tests such counts followed large changes of a gradient, but not always those of about 10%.", "At Sr, a coarser mesh of k-points may change the gradient by up to a quarter, or by 0.04 × 10²¹ V/m² where it is small.", "Where the asymmetry is near 1, Vzz's sign and axis say little."]}, "run_times": {"this_property": ["r²SCAN single point with electric field gradients (13 atoms, 1,125 k-points): 15 s on 16 vCPUs (AMD EPYC).", "r²SCAN single point with electric field gradients (13 atoms, 400 k-points): 26 s on 4 vCPUs (AMD EPYC).", "r²SCAN single point (13 atoms, 400 k-points): 38 s on 4 vCPUs (AMD EPYC).", "Together these used 8.3 vCPU-minutes."]}}